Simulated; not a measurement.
{"series": "Core levels after a step on β-Si₃N₄(0001) with 6.0 NH₂ and 6.0 NH per nm²: first a precursor of Zr binds at N–H and loses NMe₂ as HNMe₂; and in this step NH₃ replaces the grafted group's NMe₂ with NH₂, releasing HNMe₂", "what_changes": "the rest of the precursor", "about": "These values are gathered from the members' own records, and the series may have further members that aren't given here. A pair of members is compared in the methods that have both. The methods disagree on it if two put it in opposite orders, each by more than any stated margin, and it's otherwise too close to tell if one is within that margin. Signs are counted likewise. A percentage is null where the mean size is within the margin. Agreement between methods doesn't show that they're right.", "quantities": [{"quantity": "Zr 3d5/2 binding energy from the clean face's vacuum level, in eV", "methods_and_checks": ["Plane-wave PAW DFT in VASP 6.6.1, as the difference of total energies with and without a core hole, corrected on a surface for the hole's periodic images. Each functional takes the same structure, which r²SCAN+rVV10 in our DFT code relaxed, mostly from a learned potential's proposal. Each element's binding energies are tied to one measured line, so the functionals' agreement on their size shows little, and it's their changes between members that test them. The runs have a frozen core, and on our test molecules r²SCAN's 2p shifts of Al, Si, P and S were on average 6 to 7% larger than all-electron PySCF's, by up to 0.6 eV, and some metals' were off by as large a share or more. A small shift whose initial- and final-state parts nearly cancel can be off by a larger one. A member with unlike atoms of an element gives the sort that its note names. Unless the quantity names an element, that atom can be of another element from one member to the next, as the one that binds comes first. Outside metals each face has its own zero, its vacuum level, so a change of binding energy between faces includes that of their potentials, and spectra wouldn't show it as it stands. Members can differ in their site and coverage, and their own records have the known errors."], "members": [{"member": "Zr(NMe₂)₄", "note": "3d5/2 of Zr in C4H14N3Zr, bonded to 3 N, and to 2 N of the surface; its sort is unchecked against measurements", "r²SCAN": 184.18, "HSE06": 184.14, "PBEsol": 183.85}, {"member": "ZrCp(NMe₂)₃", "note": "3d5/2 of Zr in C7H13N2Zr, bonded to 2 N and 5 C, and to N of the surface; its sort is unchecked against measurements", "r²SCAN": 184.6, "HSE06": 184.52, "PBEsol": 184.31}], "agreement": {"margin": 0.1, "all methods": {"on_each_member's_sign": {"agree": 2, "disagree": 0}, "on_each_pair's_order": {"agree": 1, "disagree": 0}}, "HSE06 against r²SCAN": {"on_each_member's_sign": {"agree": 2, "disagree": 0}, "on_each_pair's_order": {"agree": 1, "disagree": 0}, "mean_difference": -0.06, "mean_absolute_difference_as_percent_of_the_mean_size": 0.0, "mean_absolute_difference_in_changes_between_members_as_percent_of_their_mean_size": 9.5}, "PBEsol against r²SCAN": {"on_each_member's_sign": {"agree": 2, "disagree": 0}, "on_each_pair's_order": {"agree": 1, "disagree": 0}, "mean_difference": -0.31, "mean_absolute_difference_as_percent_of_the_mean_size": 0.2, "mean_absolute_difference_in_changes_between_members_as_percent_of_their_mean_size": 9.5}}}, {"quantity": "N 1s binding energy from the clean face's vacuum level, in eV", "methods_and_checks": ["Plane-wave PAW DFT in VASP 6.6.1, as the difference of total energies with and without a core hole, corrected on a surface for the hole's periodic images. Each functional takes the same structure, which r²SCAN+rVV10 in our DFT code relaxed, mostly from a learned potential's proposal. Each element's binding energies are tied to one measured line, so the functionals' agreement on their size shows little, and it's their changes between members that test them. The runs have a frozen core, and on our test molecules r²SCAN's 2p shifts of Al, Si, P and S were on average 6 to 7% larger than all-electron PySCF's, by up to 0.6 eV, and some metals' were off by as large a share or more. A small shift whose initial- and final-state parts nearly cancel can be off by a larger one. A member with unlike atoms of an element gives the sort that its note names. Unless the quantity names an element, that atom can be of another element from one member to the next, as the one that binds comes first. Outside metals each face has its own zero, its vacuum level, so a change of binding energy between faces includes that of their potentials, and spectra wouldn't show it as it stands. Members can differ in their site and coverage, and their own records have the known errors."], "members": [{"member": "Zr(NMe₂)₄", "note": "1s of N in C4H14N3Zr, bonded to 2 H and Zr; its sort is unchecked against measurements", "r²SCAN": 401.05, "HSE06": 401.06, "PBEsol": 401.13}, {"member": "ZrCp(NMe₂)₃", "note": "1s of N in C7H13N2Zr, bonded to 2 H and Zr; its sort is unchecked against measurements", "r²SCAN": 401.3, "HSE06": 401.3, "PBEsol": 401.36}], "agreement": {"margin": 0.1, "all methods": {"on_each_member's_sign": {"agree": 2, "disagree": 0}, "on_each_pair's_order": {"agree": 1, "disagree": 0}}, "HSE06 against r²SCAN": {"on_each_member's_sign": {"agree": 2, "disagree": 0}, "on_each_pair's_order": {"agree": 1, "disagree": 0}, "mean_difference": 0.005, "mean_absolute_difference_as_percent_of_the_mean_size": 0.0, "mean_absolute_difference_in_changes_between_members_as_percent_of_their_mean_size": 4.0}, "PBEsol against r²SCAN": {"on_each_member's_sign": {"agree": 2, "disagree": 0}, "on_each_pair's_order": {"agree": 1, "disagree": 0}, "mean_difference": 0.07, "mean_absolute_difference_as_percent_of_the_mean_size": 0.0, "mean_absolute_difference_in_changes_between_members_as_percent_of_their_mean_size": 8.0}}}, {"quantity": "C 1s binding energy from the clean face's vacuum level, in eV", "methods_and_checks": ["Plane-wave PAW DFT in VASP 6.6.1, as the difference of total energies with and without a core hole, corrected on a surface for the hole's periodic images. Each functional takes the same structure, which r²SCAN+rVV10 in our DFT code relaxed, mostly from a learned potential's proposal. Each element's binding energies are tied to one measured line, so the functionals' agreement on their size shows little, and it's their changes between members that test them. The runs have a frozen core, and on our test molecules r²SCAN's 2p shifts of Al, Si, P and S were on average 6 to 7% larger than all-electron PySCF's, by up to 0.6 eV, and some metals' were off by as large a share or more. A small shift whose initial- and final-state parts nearly cancel can be off by a larger one. A member with unlike atoms of an element gives the sort that its note names. Unless the quantity names an element, that atom can be of another element from one member to the next, as the one that binds comes first. Outside metals each face has its own zero, its vacuum level, so a change of binding energy between faces includes that of their potentials, and spectra wouldn't show it as it stands. Members can differ in their site and coverage, and their own records have the known errors."], "members": [{"member": "Zr(NMe₂)₄", "note": "1s of C in C4H14N3Zr, bonded to 3 H and N; its sort is unchecked against measurements", "r²SCAN": 289.21, "HSE06": 289.2, "PBEsol": 289.2}, {"member": "ZrCp(NMe₂)₃", "note": "1s of C in C7H13N2Zr, bonded to H, 2 C and Zr; its sort is unchecked against measurements", "r²SCAN": 288.89, "HSE06": 289.01, "PBEsol": 288.94}], "agreement": {"margin": 0.1, "all methods": {"on_each_member's_sign": {"agree": 2, "disagree": 0}, "on_each_pair's_order": {"agree": 1, "disagree": 0}}, "HSE06 against r²SCAN": {"on_each_member's_sign": {"agree": 2, "disagree": 0}, "on_each_pair's_order": {"agree": 1, "disagree": 0}, "mean_difference": 0.055, "mean_absolute_difference_as_percent_of_the_mean_size": 0.0, "mean_absolute_difference_in_changes_between_members_as_percent_of_their_mean_size": 40.6}, "PBEsol against r²SCAN": {"on_each_member's_sign": {"agree": 2, "disagree": 0}, "on_each_pair's_order": {"agree": 1, "disagree": 0}, "mean_difference": 0.02, "mean_absolute_difference_as_percent_of_the_mean_size": 0.0, "mean_absolute_difference_in_changes_between_members_as_percent_of_their_mean_size": 18.8}}}, {"quantity": "shift from the substrate's own line, of a surface atom that the species has changed, in eV", "methods_and_checks": ["Plane-wave PAW DFT in VASP 6.6.1, as the difference of total energies with and without a core hole, corrected on a surface for the hole's periodic images. Each functional takes the same structure, which r²SCAN+rVV10 in our DFT code relaxed, mostly from a learned potential's proposal. Each element's binding energies are tied to one measured line, so the functionals' agreement on their size shows little, and it's their changes between members that test them. The runs have a frozen core, and on our test molecules r²SCAN's 2p shifts of Al, Si, P and S were on average 6 to 7% larger than all-electron PySCF's, by up to 0.6 eV, and some metals' were off by as large a share or more. A small shift whose initial- and final-state parts nearly cancel can be off by a larger one. A member with unlike atoms of an element gives the sort that its note names. Unless the quantity names an element, that atom can be of another element from one member to the next, as the one that binds comes first. Outside metals each face has its own zero, its vacuum level, so a change of binding energy between faces includes that of their potentials, and spectra wouldn't show it as it stands. Members can differ in their site and coverage, and their own records have the known errors."], "members": [{"member": "Zr(NMe₂)₄", "note": "1s of surface N bonded to H and Si, and to Zr of the species; its sort is unchecked against measurements", "r²SCAN": -0.27, "HSE06": -0.26, "PBEsol": -0.26}, {"member": "ZrCp(NMe₂)₃", "note": "1s of surface N bonded to H and Si, and to Zr of the species; its sort is unchecked against measurements", "r²SCAN": -0.14, "HSE06": -0.14, "PBEsol": -0.14}], "agreement": {"margin": 0.1, "all methods": {"on_each_member's_sign": {"agree": 2, "disagree": 0}, "on_each_pair's_order": {"agree": 1, "disagree": 0}}, "HSE06 against r²SCAN": {"on_each_member's_sign": {"agree": 2, "disagree": 0}, "on_each_pair's_order": {"agree": 1, "disagree": 0}, "mean_difference": 0.005, "mean_absolute_difference_as_percent_of_the_mean_size": 2.4, "mean_absolute_difference_in_changes_between_members_as_percent_of_their_mean_size": 7.7}, "PBEsol against r²SCAN": {"on_each_member's_sign": {"agree": 2, "disagree": 0}, "on_each_pair's_order": {"agree": 1, "disagree": 0}, "mean_difference": 0.005, "mean_absolute_difference_as_percent_of_the_mean_size": 2.4, "mean_absolute_difference_in_changes_between_members_as_percent_of_their_mean_size": 7.7}}}]}